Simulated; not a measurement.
{"formula": "Na3Ca2RuO6", "space_group": "C2/m", "property": "Bader charges", "method": {"name": "r²SCAN, with Bader's analysis of the density", "program": "our DFT code", "known_error": "In our tests on over 100 crystals, our DFT code's and VASP's mean charges of an element differed by 0.01 e in the median, and by about 0.3 e at most, in perchlorates, where our DFT code's match a calculation with all the electrons."}, "notes": ["A Bader charge is not an oxidation state: in a salt it's usually smaller, and in an alloy it also counts how the atoms share the space.", "Our own script averages the atoms' charges, and gives any maximum of the density on a bond between two like atoms of a non-metal or metalloid to those atoms.", "The remaining notes are on the crystal's structure and ground state.", "r²SCAN can choose the wrong magnetic order, or give one to a crystal that really has none."], "caution": "The crystal's structure or ground state is in some doubt; see the notes after the results.", "structure": {"cell": {"a": 5.664, "b": 9.817, "c": 5.734, "beta": 109.45}, "sites": [["Na", "2a", 0, 0, 0], ["Na", "4g", 0, 0.3407, 0], ["Ca", "4h", 0, 0.1672, 0.5], ["Ru", "2d", 0, 0.5, 0.5], ["O", "4i", 0.279, 0, 0.7058], ["O", "8j", 0.2156, 0.3551, 0.7132]], "relaxed_in": "r²SCAN", "starting_structure": "a calculated one from the Alexandria database"}, "values": {"mean_charges_e": {"Na": 0.86, "Ca": 1.53, "Ru": 2.05, "O": -1.28}, "mean_basin_volumes_Å3": {"Na": 8.3, "Ca": 11.4, "Ru": 10.2, "O": 15.4}}, "ground_state": {"method": "r²SCAN", "program": "our DFT code", "energy_above_hull_meV_per_atom": 0, "magnetic_order": "antiferromagnetic"}, "notes_on_the_results": {"notes": ["The remaining notes are on the crystal's structure and ground state.", "Without a U, the gap in r²SCAN of a compound with moments on an open d shell can be several times too narrow.", "The ground state leaves out spin–orbit coupling, which is strong on Ru, and can change or remove the moments, and with them the order and any gap."]}, "run_times": {"this_property": ["Our DFT code, r²SCAN single point with Bader charges (24 atoms, 147 k-points, spin-polarised): 19 s on 16 vCPUs (AMD EPYC)."]}}